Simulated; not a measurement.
{"formula": "BaBiO2(NO3)", "space_group": "Cm", "property": "Raman spectrum", "method": {"name": "harmonic modes at Γ, from force constants, Born charges and Raman tensors by perturbation theory in r²SCAN, with Placzek's formula for a powder's areas at 532 nm and 300 K, off resonance", "program": "The DFT code, with our own scripts for the modes, their symmetries and their areas", "known_error": "In our tests on 40 insulators, half of 110 measured Raman lines were met within 1.4%, and nine in ten within 7%; the line of largest area was the one that is measured strongest in 8 of 10 crystals (whose spectra we took from memory), and no efficiency was set against a measured one."}, "notes": ["Strongest means of largest area. Widths aren't calculated, and a narrow line may stand taller.", "Only a few kinds of bond are examined in naming a mode's motion, so it may also stretch others.", "The vibrations are calculated without spin–orbit coupling, which can shift them with such heavy atoms.", "Stability away from Γ wasn't calculated."], "caution": "Some of these results are doubtful; see the notes after them.", "values": {"lines_allowed_by_symmetry": 45, "strongest_line_cm-1": 158, "strongest_line_percent_of_area": 11, "strongest_line_efficiency_1e-9_per_cm_per_sr": 110, "total_efficiency_1e-9_per_cm_per_sr": 1000, "lines": [{"frequency_cm-1": 15, "symmetry": "A″", "area_percent_of_strongest": null, "kinetic_energy_and_motion": "O 91%; turns NO₃ groups"}, {"frequency_cm-1": 34, "symmetry": "A″", "area_percent_of_strongest": null, "kinetic_energy_and_motion": "O 90%; turns NO₃ groups"}, {"frequency_cm-1": 68, "symmetry": "A′", "area_percent_of_strongest": 29, "kinetic_energy_and_motion": "O 64%, N 16%; shifts NO₃ groups"}, {"frequency_cm-1": 70, "symmetry": "A′", "area_percent_of_strongest": 20, "kinetic_energy_and_motion": "O 47%, Bi 31%"}, {"frequency_cm-1": 77, "symmetry": "A″", "area_percent_of_strongest": 28, "kinetic_energy_and_motion": "Bi 64%, Ba 22%"}, {"frequency_cm-1": 91, "symmetry": "A″", "area_percent_of_strongest": 12, "kinetic_energy_and_motion": "Ba 58%, Bi 30%"}, {"frequency_cm-1": 91, "symmetry": "A′", "area_percent_of_strongest": 7, "kinetic_energy_and_motion": "Ba 43%, O 40%"}, {"frequency_cm-1": 96, "symmetry": "A″", "area_percent_of_strongest": 2, "kinetic_energy_and_motion": "Ba 46%, Bi 39%"}, {"frequency_cm-1": 97, "symmetry": "A″", "area_percent_of_strongest": 1, "kinetic_energy_and_motion": "Ba 80%, Bi 16%"}, {"frequency_cm-1": 106, "symmetry": "A′", "area_percent_of_strongest": 32, "kinetic_energy_and_motion": "O 72%"}, {"frequency_cm-1": 114, "symmetry": "A″", "area_percent_of_strongest": 39, "kinetic_energy_and_motion": "O 75%, Ba 18%; turns NO₃ groups"}, {"frequency_cm-1": 122, "symmetry": "A′", "area_percent_of_strongest": 5, "kinetic_energy_and_motion": "Ba 66%, Bi 23%"}, {"frequency_cm-1": 128, "symmetry": "A′", "area_percent_of_strongest": 10, "kinetic_energy_and_motion": "O 70%"}, {"frequency_cm-1": 134, "symmetry": "A′", "area_percent_of_strongest": 12, "kinetic_energy_and_motion": "Ba 56%, Bi 21%, O 19%"}, {"frequency_cm-1": 138, "symmetry": "A″", "area_percent_of_strongest": 35, "kinetic_energy_and_motion": "O 93%; turns NO₃ groups"}, {"frequency_cm-1": 140, "symmetry": "A′", "area_percent_of_strongest": 41, "kinetic_energy_and_motion": "O 87%; turns NO₃ groups"}, {"frequency_cm-1": 148, "symmetry": "A″", "area_percent_of_strongest": 46, "kinetic_energy_and_motion": "O 75%"}, {"frequency_cm-1": 154, "symmetry": "A″", "area_percent_of_strongest": 69, "kinetic_energy_and_motion": "O 89%; turns NO₃ groups"}, {"frequency_cm-1": 158, "symmetry": "A′", "area_percent_of_strongest": 100, "kinetic_energy_and_motion": "Bi 59%, O 22%, Ba 17%"}, {"frequency_cm-1": 169, "symmetry": "A′", "area_percent_of_strongest": 55, "kinetic_energy_and_motion": "O 73%"}, {"frequency_cm-1": 173, "symmetry": "A″", "area_percent_of_strongest": 18, "kinetic_energy_and_motion": "Bi 86%"}, {"frequency_cm-1": 185, "symmetry": "A′", "area_percent_of_strongest": 29, "kinetic_energy_and_motion": "O 98%"}, {"frequency_cm-1": 228, "symmetry": "A′", "area_percent_of_strongest": 1, "kinetic_energy_and_motion": "O 95%"}, {"frequency_cm-1": 248, "symmetry": "A″", "area_percent_of_strongest": 21, "kinetic_energy_and_motion": "O 94%"}, {"frequency_cm-1": 290, "symmetry": "A′", "area_percent_of_strongest": "<1", "kinetic_energy_and_motion": "O 92%; stretches Bi–O"}, {"frequency_cm-1": 325, "symmetry": "A″", "area_percent_of_strongest": "<1", "kinetic_energy_and_motion": "O 100%; stretches Bi–O"}, {"frequency_cm-1": 370, "symmetry": "A′", "area_percent_of_strongest": "<1", "kinetic_energy_and_motion": "O 87%; stretches Bi–O"}, {"frequency_cm-1": 390, "symmetry": "A″", "area_percent_of_strongest": "<1", "kinetic_energy_and_motion": "O 95%"}, {"frequency_cm-1": 401, "symmetry": "A′", "area_percent_of_strongest": 15, "kinetic_energy_and_motion": "O 100%; stretches Bi–O"}, {"frequency_cm-1": 425, "symmetry": "A″", "area_percent_of_strongest": 6, "kinetic_energy_and_motion": "O 99%; stretches Bi–O"}, {"frequency_cm-1": 471, "symmetry": "A″", "area_percent_of_strongest": "<1", "kinetic_energy_and_motion": "O 99%; stretches Bi–O"}, {"frequency_cm-1": 536, "symmetry": "A′", "area_percent_of_strongest": 68, "kinetic_energy_and_motion": "O 99%; stretches Bi–O"}, {"frequency_cm-1": 559, "symmetry": "A″", "area_percent_of_strongest": "<1", "kinetic_energy_and_motion": "O 96%; stretches Bi–O"}, {"frequency_cm-1": 707, "symmetry": "A′", "area_percent_of_strongest": 2, "kinetic_energy_and_motion": "O 93%; bends NO₃ groups"}, {"frequency_cm-1": 715, "symmetry": "A′", "area_percent_of_strongest": 2, "kinetic_energy_and_motion": "O 93%; bends NO₃ groups"}, {"frequency_cm-1": 732, "symmetry": "A″", "area_percent_of_strongest": 3, "kinetic_energy_and_motion": "O 93%; bends NO₃ groups"}, {"frequency_cm-1": 733, "symmetry": "A″", "area_percent_of_strongest": 6, "kinetic_energy_and_motion": "O 93%; bends NO₃ groups"}, {"frequency_cm-1": 822, "symmetry": "A′", "area_percent_of_strongest": 10, "kinetic_energy_and_motion": "N 77%, O 23%; bends NO₃ groups"}, {"frequency_cm-1": 825, "symmetry": "A′", "area_percent_of_strongest": "<1", "kinetic_energy_and_motion": "N 77%, O 23%; bends NO₃ groups"}, {"frequency_cm-1": 1081, "symmetry": "A′", "area_percent_of_strongest": 62, "kinetic_energy_and_motion": "O 100%; stretches N–O symmetrically"}, {"frequency_cm-1": 1083, "symmetry": "A′", "area_percent_of_strongest": 98, "kinetic_energy_and_motion": "O 100%; stretches N–O symmetrically"}, {"frequency_cm-1": 1363, "symmetry": "A′", "area_percent_of_strongest": 7, "kinetic_energy_and_motion": "N 71%, O 29%; stretches N–O antisymmetrically"}, {"frequency_cm-1": 1385, "symmetry": "A′", "area_percent_of_strongest": 3, "kinetic_energy_and_motion": "N 71%, O 29%; stretches N–O antisymmetrically"}, {"frequency_cm-1": 1386, "symmetry": "A″", "area_percent_of_strongest": 3, "kinetic_energy_and_motion": "N 71%, O 29%; stretches N–O antisymmetrically"}, {"frequency_cm-1": 1419, "symmetry": "A″", "area_percent_of_strongest": 2, "kinetic_energy_and_motion": "N 71%, O 29%; stretches N–O antisymmetrically"}], "optical_modes_by_where_symmetry_allows_them": {"Raman and infrared": "24A′ + 21A″"}, "mean_electronic_permittivity": 3.38}, "structure": {"cell": {"a": 5.741, "b": 15.434, "c": 6.007, "beta": 90.62}, "sites": [["Ba", "4b", 0, 0.1521, 0], ["Bi", "4b", -0.0065, 0.3138, 0.4985], ["N", "2a", 0.4594, 0, 0.0297], ["N", "2a", 0.9763, 0, 0.5332], ["O", "2a", 0.0717, 0, 0.7238], ["O", "2a", 0.2788, 0, 0.1454], ["O", "4b", 0.0472, 0.4293, 0.972], ["O", "4b", 0.2421, 0.2496, 0.7216], ["O", "4b", 0.2443, 0.2515, 0.2758], ["O", "4b", 0.4291, 0.4295, 0.4418]], "relaxed_in": "r²SCAN", "starting_structure": "a calculated one from the Alexandria database"}, "ground_state": {"method": "r²SCAN", "program": "dft", "energy_above_hull_meV_per_atom": 0, "magnetic_order": "none"}, "notes_on_the_results": {"notes": ["Its lines under 50 cm⁻¹ aren't counted among the strongest, in the shares or in the efficiencies. They lie close to the laser's own line, and their areas go nearly as the inverse square of an unsure frequency. As calculated, and in percent of the strongest line above 50 cm⁻¹, those areas are 356 at 15 and 78 at 34 cm⁻¹.", "The line at 1083 cm⁻¹ is 98% as strong as the strongest, so a small error could make them change places.", "In the vibration at 158 cm⁻¹, with the largest move of an atom taken as 0.1 Å, the first-order changes of length include −0.03 to +0.04 Å for Ba–O (2.65 to 2.97 Å long, and changing most at 2.97).", "For the three strongest lines above 50 cm⁻¹, the sites with at least 15% of the kinetic energy are: Bi (59%), Ba (17%) and O2 (15%) in the A′ line at 158 cm⁻¹; O3 (63%) and O2 (33%) in the A′ line at 1083 cm⁻¹; O6 (61%) in the A″ line at 154 cm⁻¹. An element's sites are numbered in the structure's order.", "With a least direct gap of only 2.60 eV in r²SCAN, the Raman strengths are rough, and in our test a gap of 1.2 eV gave ZnO the wrong strongest line. They grow fast as a gap narrows, so any error in the gap shows in them, and a laser of 2.33 eV that is near the real gap, or above it, gives other strengths, by resonance.", "The lowest frequency is too near zero to tell whether the crystal would distort, since for such a vibration a real one under 20 cm⁻¹ can't be told from an imaginary one.", "The polar mode at 15 cm⁻¹ is so soft that a small error in the forces would move it far.", "Polar modes are given at their transverse frequencies, with only the Raman area that is scattered within about 15 cm⁻¹ of those. Their longitudinal and oblique waves scatter at other frequencies, up to 1478 cm⁻¹, and are left out of the lines, the total and the shares.", "The remaining notes are on the crystal's structure and ground state.", "Without spin–orbit coupling, a wide gap in r²SCAN of an oxide of Bi is typically within about 10% of the measured edge of absorption."]}, "run_times": {"this_property": ["r²SCAN DFPT Γ-point phonons, permittivity and Born charges with their ground state (16 atoms, 60 k-points, further k-points of its own for the field's response): 48 s on 16 vCPUs (AMD EPYC).", "r²SCAN DFPT Raman tensors and χ⁽²⁾ with their ground state (16 atoms, 4×4×4 k-mesh, 5×5×5 k-mesh for the density and further k-points of its own for the field's response): 59 s on 16 vCPUs (AMD EPYC).", "Together these used 29 vCPU-minutes."]}}